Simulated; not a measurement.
{"material": "amorphous Sb₅₉Sn₆Se₃₅", "nominal_atomic_percent": {"Sb": 59.0, "Se": 35.0, "Sn": 6.0}, "how_its_cells_were_made": "A learned potential (a NEP) cooled 6 melts of about 100 atoms (starting temperature 1200 K) at 0.7 to 2.1 K/ps, under 0.3 GPa, and another, PET-MAD, annealed them. VASP, in r²SCAN+rVV10 without spin, then relaxed each glass's atoms and volume at 0 K. The melts were cooled under a load, which was chosen to bring six trial glasses near their measured densities. So fast a quench leaves more disorder than a real glass has, and the composition may really crystallise or unmix.", "cell": "Number 2 of 6. One cell's values scatter about the glass's.", "atoms_in_the_cell": {"Sb": 60, "Se": 36, "Sn": 6}, "structure": {"method": "A learned potential's quench, last relaxed in r²SCAN+rVV10 by our DFT code.", "cubic_cell_side_angstrom": 14.558, "positions_angstrom": {"Sb": [[4.06, 7.64, 9.98], [11.3, 1.99, 0.15], [0.24, 6.44, 6.62], [14.31, 12.87, 4.17], [8.95, 14.1, 8.83], [10.8, 5.13, 7.23], [13.35, 10.72, 5.9], [3.5, 10.36, 10.72], [9.5, 7.03, 12.63], [5.0, 2.38, 8.0], [9.01, 9.87, 5.55], [5.42, 10.68, 6.59], [13.63, 7.68, 11.33], [13.06, 14.27, 0.36], [11.0, 1.18, 10.32], [13.38, 8.11, 0.8], [11.18, 7.92, 9.83], [12.54, 10.4, 12.88], [14.0, 6.78, 3.41], [8.97, 12.76, 5.06], [4.26, 7.77, 7.13], [0.74, 5.98, 9.69], [4.02, 14.51, 9.67], [11.74, 10.76, 10.08], [7.1, 7.04, 6.91], [6.04, 13.3, 13.17], [2.82, 11.92, 6.76], [10.09, 5.71, 1.6], [4.09, 2.32, 3.73], [9.15, 11.87, 10.69], [7.57, 9.98, 9.11], [14.11, 11.72, 8.53], [6.16, 4.6, 5.77], [14.19, 10.84, 1.88], [9.4, 0.98, 12.77], [3.54, 9.97, 0.67], [1.38, 9.46, 6.17], [2.73, 12.71, 4.07], [7.15, 3.01, 9.86], [6.83, 3.87, 14.1], [8.58, 3.19, 4.9], [12.28, 6.15, 13.44], [6.8, 7.87, 10.92], [11.81, 1.37, 3.71], [11.2, 8.51, 4.21], [11.91, 1.1, 6.68], [10.96, 12.79, 13.5], [7.25, 8.99, 3.41], [13.21, 3.04, 12.81], [6.36, 1.02, 0.34], [5.95, 6.24, 3.33], [0.13, 1.16, 2.6], [14.52, 0.46, 12.53], [0.14, 3.44, 0.73], [13.58, 3.64, 9.53], [13.39, 3.87, 6.59], [1.53, 12.06, 0.08], [3.75, 0.5, 1.52], [2.74, 2.53, 14.28], [2.9, 5.37, 6.09]], "Se": [[5.5, 4.05, 11.63], [8.02, 6.77, 0.21], [3.6, 0.36, 5.45], [6.92, 0.5, 10.62], [8.25, 3.71, 1.99], [14.35, 14.37, 6.37], [10.82, 13.09, 6.95], [9.41, 2.42, 7.29], [3.33, 4.22, 8.7], [9.53, 6.44, 4.08], [11.9, 7.7, 7.39], [1.67, 9.88, 3.18], [9.01, 3.62, 12.68], [6.94, 12.92, 6.81], [1.61, 4.91, 12.19], [0.42, 11.48, 12.38], [5.43, 12.18, 0.94], [1.48, 0.53, 9.29], [12.74, 13.92, 10.93], [7.17, 1.1, 4.28], [4.81, 9.67, 12.9], [3.64, 13.88, 12.33], [1.83, 7.76, 14.55], [7.77, 6.1, 9.25], [11.22, 4.77, 9.79], [5.28, 10.53, 3.98], [1.58, 3.21, 3.87], [0.78, 9.43, 8.86], [5.57, 11.59, 9.66], [9.35, 12.35, 0.96], [12.74, 4.65, 2.91], [3.49, 7.05, 3.78], [3.97, 4.56, 0.84], [11.58, 13.4, 3.44], [10.91, 8.74, 1.62], [9.61, 9.58, 12.88]], "Sn": [[1.83, 5.84, 1.94], [3.71, 6.42, 13.08], [7.66, 10.33, 0.43], [1.6, 1.82, 6.87], [3.09, 2.79, 11.14], [8.76, 0.93, 2.06]]}}, "density": {"method": "The volume that VASP's r²SCAN+rVV10 gave after the learned potential's quench.", "known_error": "It was about 4% under the measured density in 32 chalcogenide glasses and films.", "g_per_cm3": 5.85}, "thermal_conductivity": {"method": "Calculated by the harmonic theory of Allen and Feldman, in r²SCAN+rVV10 without spin, by our plane-wave PAW DFT code. That relaxed the cell's atoms again at its volume, to 0.003 eV/Å, and found its force constants by perturbation theory, at 300 eV and Γ. They were interpolated to 4×4×4 wavevectors. The long-ranged forces of the Born charges are left out in this cell, where the filled and empty levels at that k-point, which may be a defect's, lie within 0.5 eV, and the levels there are smeared by 0.05 eV. A mode's diffusivity sums its couplings to the others by the heat flux, and we gave that sum's delta function a Gaussian's standard deviation of 0.31 meV, which is four spacings of the lower half of the modes. The modes have Bose–Einstein statistics, and the structure is frozen at every temperature. Anharmonicity, the long free paths of sound waves, any electrons' heat and a film's interfaces are left out.", "known_error": "It usually reads low, and it failed its check on changes. For about 35 chalcogenide glasses and films at room temperature, it gave a median of about 0.75 of the measured value, and 0.6 to 1.15 for eight in ten. Most bulk selenides read about 0.7, as did Ge₂Sb₂Te₅, the best-measured film, while one laboratory's films and two Te-rich glasses mostly read high. It followed the changes among bulk Ge–Ga–Se glasses, but among like tellurides it did worse than assuming none. Other temperatures are unchecked, and many such glasses soften or crystallise below 600 K.", "at_300_k_w_per_m_k": 0.193, "along_x_y_and_z_at_300_k_w_per_m_k": [0.179, 0.199, 0.2], "by_temperature_w_per_m_k": {"100 K": 0.178, "150 K": 0.187, "200 K": 0.19, "250 K": 0.192, "300 K": 0.193, "400 K": 0.194, "500 K": 0.194, "600 K": 0.194}}, "notes_on_the_results": {"remarks": ["4 of the 6 melts showed Bragg peaks at first, and ended amorphous only when cooled again, faster."]}, "run_times": ["r²SCAN+rVV10 relaxation, perturbation theory and Allen–Feldman sums in our DFT code (102 atoms): 1,158 s on 16 vCPUs (AMD EPYC)."]}